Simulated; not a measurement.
{"title": "F* + H* → HF(g), at two bonded surface atoms (Si–F and C–H) on otherwise H-covered 4H-SiC(11-20)", "sort": "recombinative desorption", "process": "epitaxy on 4H-SiC from the vapour, or its doping, pretreatment or contamination", "equation": "F* + H* → HF(g)", "surface": "H-covered 4H-SiC(11-20): the unreconstructed a-plane. Each dangling bond bears H, except at the reacting site. The site is two bonded surface atoms (Si and C), of which the first bears F and the second H. In the equation, * marks a group on the surface.", "series": [{"series": "recombinative desorption, as the reaction changes (crystal: 4H-SiC; face: (11-20); cover of the other sites: H; site: two bonded surface atoms)", "what_changes": "the reaction", "here": "F* + H* → HF(g), at two bonded surface atoms (Si–F and C–H)"}, {"series": "recombinative desorption, as the face changes (reaction: F* + H* → HF(g); crystal: 4H-SiC; cover of the other sites: H)", "what_changes": "the face", "here": "(11-20), at two bonded surface atoms (Si–F and C–H)"}], "method": {"slab": "The slab has 5 atomic layers, and was built at the bulk's r²SCAN+rVV10 lattice constants. Its lowest layer is held, as is the underside's ending of H. The top's reconstruction and cover were chosen, and weren't tested against others. For this record DFT relaxed all but the 32 held atoms of the slab's 112 (Si₄₀C₄₀H₃₁F), in a periodic cell of 10.65 by 10.07 Å at 90° (1.07 nm²) that is 22.5 Å high. Any DFT that went into making the slab beforehand, as for its lattice constants, was done in our DFT code, another plane-wave PAW code.", "dft": "Plane-wave PAW DFT in VASP 6.6.1, with a cutoff of 500 eV, a 2×2 mesh of k-points shifted from Γ by 0.5 and 0.5 of a step, Gaussian smearing of 0.02 eV and a dipole correction. Each gas is one molecule in a box, at the same cutoff. The PAW datasets are VASP's C_GW_new, F_GW_new, H_GW and Si, whose projectors are applied in real space on slabs. Structures were converged on r²SCAN+rVV10's own forces, to 0.03 eV/Å unless a doubt says otherwise, by our optimiser, in which a learned potential only chooses the next point. Each energy is then a single point from a fresh start, with its total moment held at a whole number. Where a closed shell on a slab had orbitals that polarise easily, or a narrow gap, a start with opposed moments was tried too, and a triplet if that won, if the gap was narrow or, in r²SCAN+rVV10, if one atom had filled and empty levels close together. A molecule with a small gap was tried at other total moments. Other methods began from r²SCAN+rVV10's moments, and on a slab kept an open shell's total. The lowest state is given, and that search can miss a lower one. The values in HSE06-D3(BJ), rev-vdW-DF2 and RPBE are such single points on r²SCAN+rVV10's structures, and not those methods' own minima or saddles. RPBE has no dispersion term, so can put a state that dispersion binds, as it does a large adsorbed molecule, far too high. Short launches in RPBE start each run, seed its spins, and print the charges of r²SCAN+rVV10's orbitals, which they then hold still. Their energies and forces, of which VASP can warn, aren't used.", "search": "Paths were searched with the potential PET-MAD (PET-MAD-S 1.6, learned from r²SCAN without spin), with D3(BJ) added. From 3 choices of reacting atoms it relaxed 95 poses with the bonds half made, tried to climb from 3 of them to saddles, and drove the bonds from 10 other starts, and found 13 paths, repeats included. 4 of the lowest paths were then tried in DFT. The record gives one that runs downhill from the gas if there is one, and otherwise the lowest, preferring those without side reactions. Each saddle has a negative curvature in DFT, and was followed down on both sides. A lower path, or another reaction altogether, may exist.", "clusters": "A value “on a cluster” is the slab's in HSE06-D3(BJ), plus the named method's less HSE06-D3(BJ)'s on C8H23FSi7, which is cut from each structure around the reacting atoms, with H on its 19 cut bonds. A gas is its own cluster. Those runs are PySCF's, all-electron and scalar-relativistic (X2C), with density fitting and no counterpoise correction. The functionals are in x2c-TZVPPall with added diffuse functions, and the VV10 and rVV10 terms are evaluated on densities that were converged without them. Whatever the cluster leaves out, such as most of a molecule's binding by dispersion, stays the hybrid's. As a test of the cut, the change from r²SCAN+rVV10 to HSE06-D3(BJ) in the barrier differs by 0.04 eV between cluster and slab, or 1% of that value. In six other cases, ωB97M-V's values on a cluster lay a mean 0.07 eV (6%) from its values on the whole slab in our DFT code, mostly binding more, and 0.19 eV (25%) for one adsorption.", "zero_point_terms": "They are harmonic, from the vibrations of 10 atoms at and around the reacting bonds, with all the others held. Each is for r²SCAN+rVV10's own states, and needn't suit a method whose value is between others. DFT's are from central differences of 0.03 Å, which soften the turning of an X–H, so that a free H₂'s or HF's reads up to about 200i cm⁻¹. "}, "known_errors": ["This sort of step missed our check against measurements. Against 6 measured barriers to the desorption of H₂ from Si, Ge and diamond, and of HCl and HBr from Ge, with zero-point terms added and the lowest of our mechanisms for each, r²SCAN+rVV10 was off by 0.33 eV on average (15% of their mean size), and too high in 4. On the same structures the error was 0.34 eV (15%) in HSE06-D3(BJ), 0.43 eV (19%) in rev-vdW-DF2, 0.49 eV (21%) in RPBE. Of 8 differences over 0.3 eV between those cases, r²SCAN+rVV10 had the right sign in 8, and was off by 0.63 eV (39%) on average. Most of the references rest on desorption peaks with an assumed prefactor, and are uncertain by about 15%. The largest misses, on diamond, are each for one mechanism. These checks, and any counts of repeated searches, are from calculations in our DFT code, another code. On our DFT code's structures for 81 cases, VASP's barriers and energies differed from that code's by a mean 0.016 eV in r²SCAN+rVV10 (1.4% of their mean size), by 0.009 eV or less in HSE06-D3(BJ) and RPBE (under 1%), and by 0.031 eV in rev-vdW-DF2 (3%). In the 38 quickest of 64 cases that were repeated whole, r²SCAN+rVV10's values differed by a median 0.013 eV (1%). But three of those searches ended with another path or site, and had values up to fourfold, or 1.5 eV, apart.", "In 94 random steps of this kind, a second search with two to four times the tries found a path more than 0.1 eV lower, or one with no barrier, in 6, where barriers averaged 1.0 eV. Six slower ones hadn't ended, and neither search can find a mechanism that wasn't among its routes.", "In our DFT code, a finer k-mesh moved barriers and reaction energies by under 0.01 eV on average (under 1%), and by 0.17 eV at most.", "Energies are electronic ones, extrapolated to no smearing, with no zero-point, thermal or entropy terms and no spin–orbit coupling. They hold for this slab and coverage, and the slab's size wasn't varied for this case."], "reacting_bonds": {"site_and_mechanism": "the two groups join and leave", "bonds_to_form": ["F111–H112"], "bonds_to_break": ["C8–H112"], "pairs_that_the_search_drew_together": ["C8–F111"], "bonds_free_to_break_or_stay": ["Si9–F111"]}, "outcome": "One saddle was found on the path. The path's largest rise is from the surface before the step to the products apart.", "values": [{"quantity": "barrier", "definition": "The energy of the saddle less that of the surface before the step.", "eV": {"r²SCAN+rVV10": 3.98, "HSE06-D3(BJ)": 3.89, "rev-vdW-DF2": 3.7, "RPBE": 3.52, "ωB97M-V on a cluster": 4.01}, "agreement": "The slab's 3 methods with dispersion span 0.28 eV, or 7% of r²SCAN+rVV10's value.", "zero_point_term_to_add_eV": {"r²SCAN+rVV10": -0.08}}, {"quantity": "reverse barrier", "definition": "The energy of the saddle less that of the path's end.", "eV": {"r²SCAN+rVV10": 0.05, "HSE06-D3(BJ)": 0.06, "rev-vdW-DF2": 0.06, "RPBE": 0.07, "ωB97M-V on a cluster": 0.02}, "agreement": "The slab's 3 methods with dispersion span 0.01 eV.", "zero_point_term_to_add_eV": {"r²SCAN+rVV10": -0.01}}, {"quantity": "largest rise", "definition": "Each method's own largest rise from one state to a later one, between the reactants and the products, among the states that it calculated. In r²SCAN+rVV10 it's from the surface before the step to the products apart.", "eV": {"r²SCAN+rVV10": 4.56, "HSE06-D3(BJ)": 4.45, "rev-vdW-DF2": 4.25, "RPBE": 3.84, "ωB97M-V on a cluster": 4.55}, "agreement": "The slab's 3 methods with dispersion span 0.31 eV, or 7% of r²SCAN+rVV10's value.", "zero_point_term_to_add_eV": {"r²SCAN+rVV10": -0.14}}, {"quantity": "reaction energy", "definition": "The energy of the products apart less that of the surface before the step. It's negative where the step releases energy. The surface after is the lowest of 2 relaxed forms.", "eV": {"r²SCAN+rVV10": 4.56, "HSE06-D3(BJ)": 4.45, "rev-vdW-DF2": 4.25, "RPBE": 3.84, "ωB97M-V on a cluster": 4.55}, "agreement": "The slab's 3 methods with dispersion agree on the sign, and span 0.31 eV, or 7% of r²SCAN+rVV10's value. RPBE, without dispersion, has the same sign as r²SCAN+rVV10.", "zero_point_term_to_add_eV": {"r²SCAN+rVV10": -0.14}}, {"quantity": "reaction energy before anything leaves", "definition": "The energy of the path's end less that of the surface before the step.", "eV": {"r²SCAN+rVV10": 3.93, "HSE06-D3(BJ)": 3.83, "rev-vdW-DF2": 3.64, "RPBE": 3.45, "ωB97M-V on a cluster": 3.99}, "agreement": "The slab's 3 methods with dispersion agree on the sign, and span 0.29 eV, or 7% of r²SCAN+rVV10's value. RPBE, without dispersion, has the same sign as r²SCAN+rVV10.", "zero_point_term_to_add_eV": {"r²SCAN+rVV10": -0.08}}, {"quantity": "desorption energy of what leaves", "definition": "The energy of the products apart less that of the path's end. It includes the surface's relaxation afterwards, and no barrier to it was searched for.", "eV": {"r²SCAN+rVV10": 0.63, "HSE06-D3(BJ)": 0.62, "rev-vdW-DF2": 0.6, "RPBE": 0.38, "ωB97M-V on a cluster": 0.56}, "agreement": "The slab's 3 methods with dispersion agree on the sign, and span 0.03 eV, or 5% of r²SCAN+rVV10's value. RPBE, without dispersion, has the same sign as r²SCAN+rVV10.", "zero_point_term_to_add_eV": {"r²SCAN+rVV10": -0.06}}], "rate_constants": {"about": "log₁₀ of rates in s⁻¹ over one saddle at one site, by harmonic transition-state theory. Each takes its method's energies, and r²SCAN+rVV10's quantum vibrations of the atoms that the zero-point terms cover, with those under 50 cm⁻¹ raised to that. The spread is that of the methods with dispersion. It isn't the whole error, since tunnelling, other paths, anharmonic motion and the other atoms' entropy are left out. None is given where a barrier is too low for the theory, or from a molecule that the method binds by under 3kT. They haven't been checked against measurements, and aren't rates of growth or etching.", "tables": [{"of": "From the surface before the step over the saddle. The products lie above this saddle, so the whole step can be far slower.", "rates": [{"celsius": 1100, "log10_per_second": {"r²SCAN+rVV10": -0.4, "HSE06-D3(BJ)": -0.1, "rev-vdW-DF2": 0.6, "RPBE": 1.2, "ωB97M-V on a cluster": -0.5}, "spread_in_decades": 1.1}, {"celsius": 1350, "log10_per_second": {"r²SCAN+rVV10": 1.8, "HSE06-D3(BJ)": 2.1, "rev-vdW-DF2": 2.7, "RPBE": 3.2, "ωB97M-V on a cluster": 1.7}, "spread_in_decades": 1.0}, {"celsius": 1600, "log10_per_second": {"r²SCAN+rVV10": 3.5, "HSE06-D3(BJ)": 3.7, "rev-vdW-DF2": 4.2, "RPBE": 4.7, "ωB97M-V on a cluster": 3.4}, "spread_in_decades": 0.8}]}, {"of": "Backwards from the path's end over the saddle. The molecule can desorb instead, so this doesn't rank gases by how readily they react.", "rates": [{"celsius": 1100, "log10_per_second": {"r²SCAN+rVV10": 12.2, "HSE06-D3(BJ)": 12.1, "rev-vdW-DF2": 12.1, "RPBE": null, "ωB97M-V on a cluster": null}}, {"celsius": 1350, "log10_per_second": {"r²SCAN+rVV10": 12.2, "HSE06-D3(BJ)": 12.2, "rev-vdW-DF2": 12.2, "RPBE": null, "ωB97M-V on a cluster": null}}, {"celsius": 1600, "log10_per_second": {"r²SCAN+rVV10": 12.2, "HSE06-D3(BJ)": 12.2, "rev-vdW-DF2": 12.2, "RPBE": null, "ωB97M-V on a cluster": null}}]}]}, "notes": ["HSE06-D3(BJ)'s exact exchange is on VASP's coarser grid (PRECFOCK = Fast). "], "states": {"about": "All of these are r²SCAN+rVV10's, unless a key names another method. An atom's number is its place in the cell, and a bonded neighbour is any atom within about 1.3 times the sum of the covalent radii, which at a saddle can be a mere contact. Energies count from the surface before the step, with any arriving gas far away. An imaginary wavenumber is from DFT's curvature along a direction that the optimiser's model gave, so its size is roughly a lower limit. Stiff vibrations are the harmonic ones above 1300 cm⁻¹, of the atoms around the reacting bonds alone. A slab's gap and edges are those of the whole thin slab at its k-points, surface states and underside included, so they aren't the material's own. Those points omit Γ, so they can overstate even the slab's gap, and serve only to compare states. Where a molecule has no bound empty level, its LUMO is a state of its box. The dipole is the whole cell's, and is positive where its positive end is on top. Bader's charges are from VASP's smooth valence density, in basins that critic2 found, and in tests lay up to 0.23 e from those of our DFT code (about 6% of Si's, and 10% of H's). ", "in_order": [{"state": "the surface before the step", "is": "a minimum", "energy_eV": 0.0, "lengths_Å": {"F111–H112": 3.0, "C8–H112": 1.1, "C8–F111": 2.81, "Si9–F111": 1.62}, "stiff_vibrations_per_cm": [2161, 3015, 3030], "bonded_neighbours_Å": {"C8": "H112 1.10, Si9 1.85, Si6 1.87, Si26 1.88", "Si9": "F111 1.62, C8 1.85, C11 1.85, C23 1.86", "F111": "Si9 1.62", "H112": "C8 1.10"}, "bader_charges_e": {"C8": -2.1, "Si9": 2.92, "F111": -0.87, "H112": 0.02}, "gap_eV": {"r²SCAN+rVV10": 3.96, "HSE06-D3(BJ)": 4.57}, "band_edges_from_the_vacuum_eV": {"r²SCAN+rVV10": {"highest_filled": -5.77, "lowest_empty": -1.81}, "HSE06-D3(BJ)": {"highest_filled": -6.18, "lowest_empty": -1.61}}, "dipole_e_Å": -0.1}, {"state": "the path's start", "is": "a minimum", "energy_eV": 0.0, "lengths_Å": {"F111–H112": 3.0, "C8–H112": 1.1, "C8–F111": 2.81, "Si9–F111": 1.62}}, {"state": "the saddle", "is": "a saddle", "energy_eV": 3.98, "lengths_Å": {"F111–H112": 0.98, "C8–H112": 1.8, "C8–F111": 2.69, "Si9–F111": 2.75}, "angles_deg": {"C8–H112–F111": 150, "Si9–F111–H112": 55}, "stiff_vibrations_per_cm": [2156, 2869, 3048], "bonded_neighbours_Å": {"C8": "Si9 1.74, Si6 1.83, Si26 1.85", "Si9": "C8 1.74, C23 1.82, C11 1.82", "F111": "H112 0.98", "H112": "F111 0.98"}, "bader_charges_e": {"C8": -2.63, "Si9": 2.63, "F111": -0.79, "H112": 0.7}, "gap_eV": {"r²SCAN+rVV10": 2.37, "HSE06-D3(BJ)": 3.07}, "dipole_e_Å": -0.35}, {"state": "the path's end", "is": "a minimum", "energy_eV": 3.93, "lengths_Å": {"F111–H112": 0.98, "C8–H112": 1.74, "C8–F111": 2.71, "Si9–F111": 3.67}, "stiff_vibrations_per_cm": [2164, 2911, 3041], "bonded_neighbours_Å": {"C8": "Si9 1.74, Si6 1.83, Si26 1.86", "Si9": "C8 1.74, C23 1.82, C11 1.82", "F111": "H112 0.98", "H112": "F111 0.98"}, "bader_charges_e": {"C8": -2.6, "Si9": 2.6, "F111": -0.82, "H112": 0.71}, "gap_eV": {"r²SCAN+rVV10": 2.26, "HSE06-D3(BJ)": 2.96}, "dipole_e_Å": -0.48}, {"state": "the surface after the step", "is": "a minimum", "stiff_vibrations_per_cm": [2136, 3039], "bonded_neighbours_Å": {"C8": "Si9 1.73, Si6 1.82, Si26 1.84", "Si9": "C8 1.73, C11 1.83, C23 1.83"}, "bader_charges_e": {"C8": -2.61, "Si9": 2.57}, "gap_eV": {"r²SCAN+rVV10": 2.02, "HSE06-D3(BJ)": 2.69}, "band_edges_from_the_vacuum_eV": {"r²SCAN+rVV10": {"highest_filled": -5.06, "lowest_empty": -3.04}, "HSE06-D3(BJ)": {"highest_filled": -5.43, "lowest_empty": -2.74}}, "dipole_e_Å": -0.06}, {"state": "the leaving gas", "is": "a molecule of HF", "lengths_Å": {"F111–H112": 0.92}, "stiff_vibrations_per_cm": [4058], "bonded_neighbours_Å": {"F111": "H112 0.92", "H112": "F111 0.92"}, "bader_charges_e": {"F111": -0.77, "H112": 0.78}, "homo_lumo_gap_eV": {"r²SCAN+rVV10": 9.71, "HSE06-D3(BJ)": 10.73}}]}, "structures": {"about": "Positions in Å of the reacting groups and the atoms that hold them, with the vacuum along +z. The slab is periodic in its plane, so two bonded atoms may be printed a cell apart. The minima and saddles are r²SCAN+rVV10's.", "the path's start": "Si6 6.22 2.53 13.33; C8 6.18 4.39 13.31; Si9 4.46 5.06 13.30; C11 4.46 6.92 13.31; C23 3.55 4.41 11.82; Si26 7.11 5.04 11.80; F111 3.73 4.58 14.66; H112 6.70 4.75 14.21", "the saddle": "Si6 6.22 2.56 13.33; C8 6.21 4.39 13.33; Si9 4.64 5.11 13.06; C11 4.46 6.91 13.29; C23 3.52 4.39 11.82; Si26 7.12 5.03 11.85; F111 5.15 4.91 15.76; H112 5.81 4.76 15.05", "the path's end": "Si6 6.22 2.55 13.33; C8 6.20 4.39 13.33; Si9 4.65 5.11 13.06; C11 4.46 6.91 13.30; C23 3.53 4.39 11.82; Si26 7.12 5.04 11.85; F111 6.91 4.74 15.93; H112 6.71 4.71 14.97"}, "run_times": ["relaxations with the learned potential PET-MAD and D3(BJ) (112 atoms): 26 s on 8 vCPUs (AMD EPYC).", "search for the step's paths with the learned potential PET-MAD and D3(BJ) (112 atoms): 1,714 s on 16 vCPUs (Intel Xeon).", "single points of a molecule or a capped cluster in HSE06-D3(BJ), ωB97M-V, r²SCAN+rVV10, in a triple-zeta basis, in PySCF, 4 runs (37 to 39 atoms): 415 to 626 s each on 16 vCPUs (AMD EPYC, Intel Xeon).", "single points of a molecule or a capped cluster in HSE06-D3(BJ), ωB97M-V, r²SCAN+rVV10, in a triple-zeta basis, in PySCF (2 atoms): 7 s on 8 vCPUs (AMD EPYC)."]}